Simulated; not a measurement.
{"formula": "Ca3RhGe3", "space_group": "Cmcm", "property": "plasma frequency and Fermi velocity", "method": {"name": "r²SCAN", "program": "The DFT code and BoltzTraP2 26.3.1", "known_error": "In our tests on 28 metals, its plasma frequencies missed the measured ones by 13% in the median and were mostly too high, most of all in the magnets Fe and FeSn, at 1.7 and 2.6 times the measured."}, "notes": ["BoltzTraP2 interpolated the bands from 303 irreducible k-points. The sums over the Fermi surface are at 300 K, without spin–orbit coupling. The plasma frequency is Drude's, unscreened. All electrons are taken to have one mean free path λ, which isn't calculated. Correlations that make electrons heavier are left out."], "values": {"plasma_frequency_eV": 2.68, "rms_fermi_velocity_1e5_m_per_s": 3.55, "resistivity_times_mean_free_path_1e-16_ohm_m2": 25.9, "lowest_plasma_frequency_eV": 1.33, "highest_plasma_frequency_eV": 3.8, "resistivity_times_mean_free_path_along_best_axis_1e-16_ohm_m2": 12.9, "resistivity_times_mean_free_path_along_worst_axis_1e-16_ohm_m2": 93.2}, "structure": {"cell": {"a": 4.218, "b": 10.738, "c": 13.581}, "sites": [["Ca", "4c", 0, 0.0029, 0.25], ["Ca", "8f", 0, 0.2812, 0.6014], ["Rh", "4a", 0, 0, 0], ["Ge", "4c", 0, 0.2931, 0.25], ["Ge", "8f", 0, 0.4329, 0.0907]], "relaxed_in": "r²SCAN", "starting_structure": "a calculated one from the Alexandria database"}, "ground_state": {"method": "r²SCAN", "program": "dft", "energy_above_hull_meV_per_atom": 61, "magnetic_order": "none"}, "notes_on_the_results": {"notes": ["The plasma frequency is 3.80 eV along a, 2.30 along c and 1.33 along b, with a root mean square of 2.68. On their own k-mesh, these sums have 0.48 states per eV and atom at the Fermi level.", "The resistivity times λ is 12.9 × 10⁻¹⁶ Ω m² along a, 36.1 along c and 93.2 along b, with a harmonic mean of 25.9."]}, "run_times": {"this_property": ["r²SCAN single point with band energies, 5 runs (14 atoms, 180 k-points): from 13 s (bands at 60 k-points) to 42 s (bands at 320 k-points) on 16 vCPUs (AMD EPYC), summing to 2.4 min.", "BoltzTraP2, band interpolation and Boltzmann transport, 3 runs (14 atoms, 6 bands): from 2 s (60 irreducible k-points) to 3 s (303 irreducible k-points) on 4 vCPUs (AMD EPYC), summing to 8 s.", "Together these used 39 vCPU-minutes."]}}